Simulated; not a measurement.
{"formula": "YNiGa", "space_group": "P-62m", "property": "electric field gradients and quadrupole couplings", "method": {"name": "r²SCAN", "program": "our DFT code", "known_error": "In our tests on 74 crystals, 83 quadrupole couplings of various elements lay typically 10% from the measured ones, and within 25% four times in five, though small ones can be far off."}, "notes": ["The gradients are for atoms at rest. Vzz is the tensor's principal value of largest size. A coupling is the size of eQVzz/h, for the isotope's tabulated quadrupole moment Q (Stone, IAEA, INDC(NDS)-0833, 2021). A site's number counts its element's sites in the structure's order."], "caution": "Some of these results are doubtful; see the notes after them.", "values": {"sites": {"Y": {"Vzz_1e21_V_per_m2": -1.81, "asymmetry": 0.44}, "Ni1": {"Vzz_1e21_V_per_m2": 2.82, "asymmetry": 0.0, "isotope": "61Ni", "quadrupole_coupling_size_MHz": 11.0, "highest_NQR_line_MHz": 5.52}, "Ni2": {"Vzz_1e21_V_per_m2": 7.23, "asymmetry": 0.0, "isotope": "61Ni", "quadrupole_coupling_size_MHz": 28.3, "highest_NQR_line_MHz": 14.2}, "Ga": {"Vzz_1e21_V_per_m2": 1.3, "asymmetry": 0.43, "Vzz_axis": "at right angles to c", "isotope": "69Ga", "quadrupole_coupling_size_MHz": 5.39, "highest_NQR_line_MHz": 2.78}}}, "structure": {"cell": {"a": 6.985, "c": 3.762}, "sites": [["Y", "3f", 0.4142, 0, 0], ["Ni", "1a", 0, 0, 0], ["Ni", "2d", "1/3", "2/3", 0.5], ["Ga", "3g", 0.758, 0, 0.5]], "relaxed_in": "r²SCAN", "starting_structure": "a calculated one from the Open Quantum Materials Database"}, "ground_state": {"method": "r²SCAN", "program": "our DFT code", "energy_above_hull_meV_per_atom": 31, "magnetic_order": "none"}, "notes_on_the_results": {"notes": ["At Ga, a coarser mesh of k-points changes the gradient by 9%.", "By Löwdin's projections, Ga's p orbital along the axis of Vzz holds 0.79 electrons, and the two across it 0.86 each on average. These counts move charge from anions to cations, so they compare only between sites with like neighbours, and to about 0.03 electron. In our tests an imbalance of under 0.2 electron followed the gradient poorly.", "The gradient at Ni1 and Ni2 is less sure than the known error says. In our repeats of gradients over 0.3 × 10²¹ V/m² that passed our other checks, our DFT code's and VASP's sizes differed by over a quarter at 17 of 48 sites of Ni and 12 of 44 of Ir, against 4% of all others.", "At Y, Ni1 and Ni2, a coarser mesh of k-points may change the gradient by up to a quarter, or by 0.04 × 10²¹ V/m² where it is small.", "The remaining notes are on the crystal's structure and ground state.", "The crystal lies 31 meV per atom above another structure of this formula, one from the Materials Project in space group Pnma."]}, "run_times": {"this_property": ["Our DFT code, r²SCAN single point with electric field gradients (9 atoms, 3,168 k-points): 18 s on 16 vCPUs (AMD EPYC).", "Our DFT code, r²SCAN single point with electric field gradients (9 atoms, 1,377 k-points): 29 s on 4 vCPUs (AMD EPYC).", "Our DFT code, r²SCAN single point (9 atoms, 637 k-points): 20 s on 4 vCPUs (AMD EPYC).", "Together these used 8.1 vCPU-minutes."]}}